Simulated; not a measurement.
{"formula": "SrCaTeSe", "space_group": "R3m", "property": "point defect", "of": {"defect": "Ca vacancy"}, "method": {"name": "HSE06 supercell at one k-point, with the atoms held where r²SCAN+rVV10 left them after a search in PBEsol, and corrected for its size", "program": "VASP 6.6.1, with our DFT code for the band gap and the permittivities, and pydefect 0.10.1 for the correction", "known_error": "This sort of defect wasn't checked systematically, but donors' levels deeper than 0.1 eV were 0.3 eV from measured ones on average, and anion vacancies' 0.5 eV; it binds localised holes less deeply than our study in r²SCAN, by up to 2 eV in the widest gaps."}, "notes": ["Charges from +2 to −2 were calculated, in a supercell of 48 atoms whose images lie 11.8 Å apart. There, at one mean-value k-point, away from Γ, VASP relaxed 32 defect structures with PBEsol, and then, with r²SCAN+rVV10, the best at each charge that the defect held. A relaxation stops, often at its first step in the second functional, once it is predicted to gain under 4 meV more in the first or 8 meV in the second, and that gain is counted. One that runs out of steps may have up to 50 meV left. The size correction (after Kumagai and Oba) uses a static permittivity of 10.8 to 10.9 by axis.", "At a charge of 0 or above, the vacancy's holes can bond the anions around it in many ways. So further starting structures brought those anions together, or moved one towards the empty site. The most promising new structures, if any, were also relaxed in r²SCAN+rVV10, and count where it finds them clearly lower. A still lower one isn't ruled out.", "The remaining notes are on the crystal's structure and ground state.", "The gap in r²SCAN+rVV10 is typically 20 to 30% too narrow, by our tests.", "With spin–orbit coupling a gap in r²SCAN+rVV10 is usually too narrow, so it needn't be nearer the real one than the gap without."], "caution": "Some of these results are doubtful; see the notes after them.", "values": {"host_band_gap_eV": 2.41, "stable_charges": null, "transition_levels": [{"charges": "+2/-1", "above_valence_band_eV": null, "below_conduction_band_eV": null}, {"charges": "-1/-2", "above_valence_band_eV": null, "below_conduction_band_eV": null}]}, "structure": {"cell": {"a": 4.442, "c": 21.86}, "sites": [["Sr", "3a", 0, 0, 0], ["Ca", "3a", 0, 0, 0.4895], ["Te", "3a", 0, 0, 0.2401], ["Se", "3a", 0, 0, 0.7486]], "relaxed_in": "r²SCAN+rVV10", "starting_structure": "a calculated one from the Alexandria database"}, "ground_state": {"method": "r²SCAN+rVV10", "program": "our DFT code", "energy_above_hull_meV_per_atom": 42, "magnetic_order": "none"}, "notes_on_the_results": {"notes": ["VASP then ran HSE06 on five of the defect's structures and on the perfect cell, with the atoms held. Those are the states that were stable in r²SCAN or might become so, and the hybrid hasn't tested any other charge. The valence-band top is the perfect cell's highest level, moved by r²SCAN's step from its k-point to the true top, and the gap of 2.4 eV is HSE06's by our DFT code. These values leave out spin–orbit coupling, which narrows the ground state's gap by 0.24 eV.", "As the Fermi level rises through the gap, the defect's charge seems to go from +2 to −1, then −2. (+2/−1) isn't settled: at a charge of −1, the study in r²SCAN, with self-interaction taken out, traps its hole, and the hybrid binds it less than that study does, and by under 0.6 eV if at all, on a structure from that study. The charge of +2 may not be stable at all, since the state at a charge of 0 may lie lower. (−1/−2) isn't settled: at a charge of −1, the study in r²SCAN, with self-interaction taken out, traps its hole, and the hybrid binds it less than that study does, and by under 0.6 eV if at all, on a structure from that study.", "Counting from the valence-band top, the study from r²SCAN+rVV10's energies, in the same gap, has (+2/−1) unsettled at 0.29 eV; (−1/−2) at 0.81 eV. That study's energy at a charge of −1 isn't plain r²SCAN's, whose self-interaction tends to spread a carrier. The trapped hole's energy is taken from its orbital, as calculated in the same structure without that carrier. Not all of that study's levels are settled.", "At a charge of −2, its 3 nearest Se (at first 3.04 Å away) move about 0.15 Å outwards, and its 3 nearest Te (at first 3.15 Å away) move about 0.05 Å outwards. At a charge of +2, one Te atom nearby moves 2.6 Å, into the empty site, and then has 2 Te at 2.92 Å and 2 Se at 3.14 Å.", "With self-interaction taken out, the study in r²SCAN traps a hole 0.81 eV from the valence-band top, at a charge of −1. Methods can differ by half an eV or more on such a carrier, even on one structure.", "These further numbers aren't settled. A state at a charge of −1 isn't counted, since a carrier is bound less than in r²SCAN with its self-interaction taken out. If it is counted, then by HSE06's own states, at +2, +1, −1 and −2, (+2/−1) lies 0.49 eV above the valence-band top, and (−1/−2) lies 0.49 eV above the valence-band top. The energy of so spread a hole depends on the cell. At its one k-point, the perfect crystal's highest filled level lies 0.20 eV below the valence-band top, and the hole gains up to 0.09 eV by exchange with itself.", "At a charge of +2 it has in effect become Te on Ca's site beside a vacancy of Te. No barrier to that change was calculated, so a plain vacancy may persist, with other levels. Only the nearest neighbours are listed, so longer bonds may be left out.", "HSE06 often makes so wide a gap too narrow, by a few tenths of an eV or, in the widest, by over 2 eV, so levels may lie further from one edge or both than is given, and one just inside the true gap may be missed."]}, "run_times": {"this_property": ["Our DFT code, r²SCAN single point, 2 runs (4 atoms): 6 s (108 k-points) and 10 s (338 k-points) on 4 vCPUs (AMD EPYC).", "Our DFT code, r²SCAN single point with band energies, 2 runs (4 atoms, 108 k-points): 8 s (bands at 8 k-points) and 13 s (bands at 69 k-points) on 4 vCPUs (AMD EPYC).", "Our DFT code, HSE06 single point (4 atoms, 108 k-points): 14 s on 16 vCPUs (AMD EPYC).", "Our DFT code, r²SCAN single point with band energies (4 atoms, 196 k-points, bands at 4 k-points): 7 s on 4 vCPUs (AMD EPYC).", "Our DFT code, r²SCAN DFPT Γ-point phonons, permittivity and Born charges with their ground state (4 atoms, 108 k-points, further k-points of its own for the field's response): 47 s on 4 vCPUs (AMD EPYC).", "pydefect, finite-size charge corrections, 39 runs: 1 to 3 s each on 4 vCPUs, summing to 78 s.", "Its runs, timed or not, include those on the perfect crystal, and the semilocal search for the defect's structures."]}}